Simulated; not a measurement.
{"formula": "BaSrPb2Br8", "space_group": "Pmmm", "property": "refractive index and optical absorption", "method": {"name": "r²SCAN with spin–orbit coupling, by independent particles, with the shift that would give HSE06's gap without the coupling, and without excitons, local fields or phonons", "program": "dft", "known_error": "In our tests it missed 15 measured gaps of compounds of Tl, Pb or Bi by 0.4 eV on average, mostly too low, and eight refractive indices were 4% too high."}, "notes": ["Each transition is smeared by 0.1 eV, which limits how well an onset is placed.", "In our tests on five halides of Tl or Pb, HSE06's gap with the coupling was 0.4 to 1.0 eV narrower than the measured one.", "The remaining notes are on the crystal's structure and ground state.", "Without spin–orbit coupling, the gap in r²SCAN+rVV10 of a halide of Tl or Pb is typically about 10% too narrow.", "With spin–orbit coupling a gap in r²SCAN+rVV10 is usually too narrow, so it needn't be nearer the real one than the gap without."], "caution": "The crystal's structure or ground state is in some doubt; see the notes after the results.", "structure": {"cell": {"a": 5.253, "b": 7.417, "c": 10.442}, "sites": [["Ba", "1a", 0, 0, 0], ["Sr", "1c", 0, 0, 0.5], ["Pb", "2t", 0.5, 0.5, 0.2548], ["Br", "2o", 0.5, 0.2612, 0], ["Br", "2p", 0.5, 0.2488, 0.5], ["Br", "4u", 0, 0.256, 0.2575]], "relaxed_in": "r²SCAN+rVV10", "starting_structure": "a calculated one from the Alexandria database"}, "values": {"refractive_index_at_long_wavelengths": 2.08, "electronic_permittivity": 4.33, "refractive_index_at_589_nm": 2.19, "refractive_index_at_589_nm_by_polarisation": {"along a": 2.19, "along b": 2.18, "along c": 2.19}, "birefringence_at_long_wavelengths": 0.008, "birefringence_at_589_nm": 0.013, "abbe_number": 13, "onset_of_direct_absorption_at_1_per_μm_eV": 3.2, "onset_above_band_gap_eV": 0.12, "onset_of_direct_absorption_at_10_per_μm_eV": 3.72, "direct_absorption_at_589_nm_per_μm": 0, "efficiency_of_an_ideal_solar_cell_0.5_μm_thick_by_direct_absorption_percent": 2.9}, "ground_state": {"method": "r²SCAN+rVV10", "program": "dft", "energy_above_hull_meV_per_atom": 41, "magnetic_order": "none"}, "notes_on_the_results": {"notes": ["Every transition is moved up by 0.44 eV, which without the coupling would make the least direct gap 3.54 eV, as in HSE06. The coupling narrows r²SCAN's least direct gap by 0.46 eV, to 2.64 eV, which the shift makes 3.08 eV. The band gap is taken as 3.08 eV too, since the change in r²SCAN's would leave the one in HSE06 at 3.10 eV, above that direct gap.", "Some polarisation reaches 1 per μm at 3.16 eV, and at 3.50 eV all of them do, a spread of 0.34 eV. By axis, it is first reached at 3.16 eV along a, 3.50 eV along b and 3.18 eV along c.", "Up to 10 eV, the mean ε₂, smoothed by 0.1 eV, has peaks of 5.5 at 4.2 eV, 4.9 at 5.5 eV and 3.9 at 8.4 eV.", "Sunlight (AM1.5G) offers 1.5 mA/cm² above the band gap of 3.08 eV, of which a film 500 nm thick on a mirror, with no reflection at its front, absorbs 1.1. With only the radiative loss of a perfect absorber with that gap, a film's efficiency would be 2.9%.", "Without the coupling, by the same functional and shift, absorption would reach 1 per μm at 3.76 eV, which is 0.23 eV above its band gap of 3.53 eV; the spread between polarisations would be 0.43 eV; the index at 589 nm would be 2.12; the Abbe number would be 17.7; a film's efficiency would be 0.5%.", "The remaining notes are on the crystal's structure and ground state.", "The crystal's relaxation moved far from the starting structure.", "The crystal's relaxation began in space group P2/m with 12 atoms in the primitive cell, and ended within 0.03 Å of the higher symmetry of space group Pmmm."]}, "run_times": {"this_property": ["r²SCAN single point, 2 runs (12 atoms): 20 s (24 k-points) and 50 s (96 k-points) on 4 vCPUs (Intel Xeon).", "r²SCAN single point with band energies (12 atoms, 24 k-points, bands at 68 k-points): 13 s on 16 vCPUs (Intel Xeon).", "r²SCAN single point with band energies (12 atoms, 24 k-points, bands at 38 k-points): 30 s on 4 vCPUs (Intel Xeon).", "HSE06 single point with band energies (12 atoms, 24 k-points, bands at 4 k-points): 26 s on 16 vCPUs (Intel Xeon).", "r²SCAN+SOC single point with band energies (12 atoms, 24 k-points, with a search for the band edges over many further k-points): 21 s on 16 vCPUs (Intel Xeon).", "r²SCAN+SOC single point with independent-particle optics (12 atoms, 80 k-points, 640-point k-mesh for the optics, 264 bands): 12 min on 16 vCPUs (Intel Xeon).", "r²SCAN single point with independent-particle optics (12 atoms, 80 k-points, 640-point k-mesh for the optics, 132 bands): 78 s on 16 vCPUs (Intel Xeon).", "r²SCAN single point with independent-particle optics (12 atoms, 54 k-points, 132 bands, k·p interpolation between the k-points): 2.6 min on 4 vCPUs (Intel Xeon).", "Together these used 4.1 vCPU-hours."]}}